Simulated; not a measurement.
{"step": "Co(iPr-amd)2* → Co(CH3CH(CH3)NC(CH2)NCH(CH3)CH3)(iPr-amd)* + H*", "covered_by": "iPr-amd*, 1 in the cell, or 0.7 a nm²", "abbreviations": {"iPr-amd": "N,N'-diisopropylacetamidinate, C8H17N2"}, "face": "CoSi₂(111)", "about": "Part of a network of reactions for the thermal atomic layer deposition of CoSi2 on itself. The slab was cut from the crystal at rev-vdW-DF2's lattice (a = 5.349 Å), and is 10.7 Å thick, with its lowest 50% of atoms held and Si outermost. In rev-vdW-DF2 it had the lowest surface energy of 18 endings of 9 low-index faces that aren't polar, each in its smallest cell, at chemical potentials midway between those of the film's equilibria with its two neighbouring solids. In rev-vdW-DF2's tests of this slab with Cl, CO and an adatom, a finer k-mesh than the energies' moved an energy of adsorption by up to 0.02 eV (1.6%), a wider cell (where the site was the same) by 0.01 eV (1.2%), and more held layers by 0.09 eV (7.5%), where the percentages are of those energies' mean size.", "method": "Plane-wave PAW DFT in our DFT code. rev-vdW-DF2 made the structures and vibrations, from starts that learned potentials proposed, and r²SCAN+rVV10, optB88-vdW and RPBE are single points on those structures. optB88-vdW is close kin to rev-vdW-DF2, so their agreement shows little. RPBE has no dispersion, so it binds large fragments too weakly, to the slab and to each other. A star marks what is adsorbed. Energies are electronic, with no zero-point energy unless they say so. PET-MAD ran with D3 dispersion. The slab is Co48Si96, with its lowest 72 atoms held, in a cell of 1.49 nm² by 32.5 Å, with a dipole correction. Its k-mesh is 2×2 shifted for structures and 3×3 shifted for energies, which are extrapolated from a Gaussian smearing of 0.2 eV. Each energy had a search for lower electronic states. rev-vdW-DF2's also tested for a magnet, and the other methods have spin only where it found one. In a bond or a structure the slab's atoms are marked (s) and the layer's (l), and z is from the slab's highest atom under the layer alone. Atoms count as bonded within 1.22 times the sum of their covalent radii plus 0.1 Å, and hollows of different stacking aren't told apart. Wavenumbers are with the slab held still, so by the reduced mass the stretch of a bond to one of its atoms is too low, by up to about half where that atom is much the lighter. The layer is held still too, so the stretch of a heavy atom's bond to one of its light atoms can be several times too low. The layer's copies are spectators, and whatever the equation names is added to them. Every structure has that same count, which stay whole on the slab but are arranged anew, and its energy is taken against the layer alone, as its own search arranged it, which needn't be the lowest way. What is added can squeeze the spectators into the rest of a small cell, which can cost more than on a wide face at this coverage. Only a metal atom that is added, bare or in a complex, may bond to spectators, and not if one of its ligands is their like. Any other bond to one counts as another species, and so as another step. Whether such a layer would form, or last at a process's temperature, isn't tested here. Each reactant and product is at its lowest found, in a cell of its own with the whole layer. But Co(iPr-amd)2* was sought by landing the free molecule, so a lower form may lie behind a barrier. A path may pass through such a form, and the values still count from the given one.", "the_layer_alone_in_rev-vdW-DF2": {"copies_by_their_bonds": {"N to 1 Co and 1 Si; N to 1 Si": 1}}, "search": "The learned potential PET-MAD began 18 scans and 40 guesses with the bonds half made, tried tops in 112 further arrangements of the spectators, and refined the lowest. A further search put DFT's top on the clean face among the spectators. Another search began from a low pose of Co(iPr-amd)2* that DFT had relaxed, and DFT also tried pulling that apart. DFT tried only the lowest few paths, and a lower one may exist. Moves between sites, of the spectators too, are taken to be faster than the step.", "known_errors": ["Against 15 barriers of small molecules on Ru, Rh, Ir and NiAl, derived from measurements (three are those of functionals that match molecular beams, one of them RPBE), the mean absolute error was 0.41 eV (46% of the mean size) in rev-vdW-DF2, 0.50 (55%) in r²SCAN+rVV10, 0.35 (39%) in optB88-vdW and 0.16 (18%) in RPBE. On average rev-vdW-DF2 put the 7 from the gas 0.56 eV (77%) too low, the 5 splittings on the surface 0.29 eV (31%) too low and the 3 recombinations 0.28 eV (22%) too high. In rev-vdW-DF2, 29 differences between them of over 0.2 eV (0.87 on average) were 58% off, and 86% had the right sign. So rev-vdW-DF2 missed our pass mark (0.2 eV and 25%, with differences under 50% off and 85% right in sign). RPBE met it. Trends between faces are barely tested. No measured case had a halogen, a precursor or a large ligand, or was on Mo or a silicide.", "In all 26 whole reactions that were checked against tabulated enthalpies (of metal halides, carbonyls and RuO₄), all four methods put the way from the gaseous precursor to the film too far uphill, by a mean 1.6 to 1.9 eV a molecule (47% to 57% of the mean size). Their spread doesn't show this error, and how it's shared among the steps is unknown.", "That check is of clean faces. Among spectators only two values were checked, water's binding among O on Ru and CO's barrier to burning among O on Rh (with 0.44 of a layer, against the measured 0.5), and the mean absolute error was 0.18 eV (20% of the mean size) in rev-vdW-DF2, 0.33 (37%) in r²SCAN+rVV10, 0.18 (21%) in optB88-vdW and 0.27 (30%) in RPBE. These are too few for a pass.", "A lower arrangement may exist. A fragment that is no step's reactant has seldom had such a start.", "Of 161 random states and tops on covered faces, a search twice as long from another seed found one lower by over 0.1 eV for 29 (18%), by 1.12 eV at most, and only a higher one for 25. It found one for 1 of the 2 that had none.", "In 14 random cases with no spin in the narrower cells, VASP's r²SCAN+rVV10 gave the saddles' heights over their two ends within 0.008 eV of this program's on average (1.0% of their mean size), and 0.04 eV at worst."], "outcome": "The top is a saddle that was converged on DFT's forces, with a negative curvature along its mode. DFT relaxations from its two sides gave the structures before and after it. Those could stop at 0.05 eV/Å, so either may be a shelf and no true minimum.", "top_above_the_reactants_eV": {"covered": {"rev-vdW-DF2": 1.45, "r²SCAN+rVV10": 1.88, "optB88-vdW": 1.62, "RPBE": -0.95, "range": "2.83 eV, 192% of their mean size (0.43 eV without RPBE)"}}, "top_above_the_free_molecule_eV": {"covered": {"rev-vdW-DF2": -0.07, "r²SCAN+rVV10": 0.29, "optB88-vdW": -0.33, "RPBE": 1.94, "range": "2.27 eV, 345% of their mean size (0.62 eV without RPBE)", "signs": "differ"}}, "rates": {"about": "By transition-state theory, at kT/h over the highest in free energy of the top and the two sides, with no tunnelling, diffusion or count of equivalent paths. Where two fragments meet, a constant is per site, and is to be multiplied by both coverages. The adsorbate's atoms vibrate harmonically on a rigid slab, with imaginary modes and those under 50 cm⁻¹ raised to that, which understates the entropy of what is loosely bound. They leave out the layer's own vibrations and the entropy of its arrangements. The products apart have no energy here, so no rise to them is counted.", "°C": [200, 300, 400], "forward": {"rev-vdW-DF2_zero_point_change_to_the_top_eV": -0.32, "rev-vdW-DF2_prefactor_over_the_top_at_300_°C_per_s": "3.1e+16", "log10_rate_constant_per_s": {"rev-vdW-DF2": [4.2, 6.5, 8.2], "r²SCAN+rVV10": [-0.3, 2.8, 5.0], "optB88-vdW": [2.4, 5.1, 7.0], "RPBE": [13.0, 13.1, 13.1], "range": [13.3, 10.3, 8.1], "range_without_RPBE": [4.5, 3.7, 3.2]}}, "from_the_gas": {"about": "Of an ideal gas that is trapped at every collision, and then either leaves or takes this step, on 15 sites a nm². It assumes a free way to where the path begins, which may be a ready hole in the layer, so the real chance may be orders of magnitude lower.", "collisions_per_site_and_s_at_10_Pa": [4400.0, 4000.0, 3700.0], "log10_chance_per_collision_if_the_way_in_is_free": {"rev-vdW-DF2": [-4.7, -5.0, -5.1], "r²SCAN+rVV10": [-8.5, -8.1, -7.8], "optB88-vdW": [-2.0, -2.7, -3.2], "RPBE": [-43.0, -37.3, -33.2], "range": [41.0, 34.6, 30.0], "range_without_RPBE": [6.5, 5.4, 4.6]}}}, "in_rev-vdW-DF2": {"apart": {"Co(iPr-amd)2*": "Co to 1 Co and 2 Si; N to 1 Si (×2)"}, "along_the_path": {"before": {"eV_against_the_top_on_the_structures_mesh": -1.21, "parting_C2–H5_Å": 1.1, "bonded": "it lies clear of the slab"}, "top": {"eV_against_the_top_on_the_structures_mesh": 0.0, "parting_C2–H5_Å": 1.73, "bonded": "H to 1 Co"}, "after": {"eV_against_the_top_on_the_structures_mesh": -0.2, "parting_C2–H5_Å": 2.67, "bonded": "H to 1 Co and 1 Si"}}, "at_the_top": {"bonds_to_the_slab_Å": {"H5–Co(s)": [1.76]}, "own_bonds_Å": {"Co1–C6": 2.36, "C2–C6": 1.41, "Co1–N7": 1.86, "C6–N7": 1.37, "N7–C8": 1.46, "C8–C10": 1.54, "C8–C14": 1.53, "Co1–N18": 1.85, "C6–N18": 1.37, "N18–C19": 1.45, "C19–C21": 1.53, "C19–C25": 1.52, "C29–C33": 1.51, "Co1–N34": 1.94, "C33–N34": 1.34, "N34–C35": 1.45, "C35–C37": 1.53, "C35–C41": 1.53, "Co1–N45": 1.93, "C33–N45": 1.34, "N45–C46": 1.46, "C46–C48": 1.53, "C46–C52": 1.54}, "bader_charge_e": -0.16, "bader_charges_e": {"Co1": 0.99, "C2": -0.11, "C6": 0.83, "N7": -1.06, "C8": 0.39, "C10": 0.02, "C14": 0.02, "N18": -1.07, "C19": 0.38, "C21": 0.02, "C25": 0.02, "C29": 0.01, "C33": 1.01, "N34": -1.14, "C35": 0.4, "C37": 0.03, "C41": 0.03, "N45": -1.13, "C46": 0.39, "C48": 0.02, "C52": 0.02}, "work_function_eV": {"the_layer_alone": 3.86, "with_it": 3.22}, "moment_of_the_cell_μB": 1.74, "wavenumbers_cm-1": "973i 26 34 39 42 50 59 60 62 69 73 87 93 101 111 114 123 136 139 162 173 182 183 197 200 206 211 215 231 234 243 255 258 265 291 300 302 329 379 389 399 403 413 424 435 455 462 478 513 517 525 539 543 617 667 675 735 781 807 814 845 849 860 888 894 895 896 900 910 913 916 921 922 927 941 992 1001 1005 1055 1067 1098 1109 1110 1113 1122 1127 1142 1144 1152 1158 1194 1217 1296 1300 1304 1311 1314 1322 1330 1333 1335 1340 1343 1344 1345 1347 1356 1362 1364 1365 1384 1414 1419 1421 1421 1425 1428 1429 1433 1435 1437 1437 1441 1443 1446 1448 1451 1455 1456 1458 1477 1500 2881 2909 2929 2930 2938 2940 2941 2942 2945 2946 2953 2956 2979 2994 2996 3000 3001 3002 3004 3005 3005 3005 3008 3010 3017 3018 3021 3023 3032 3039 3051 3088 3150", "to_the_nearest_spectators_Å": ["H27–H(l) 2.29"]}}, "notes": ["Each method takes the free molecule at its own lowest spin, with 1 unpaired electron in rev-vdW-DF2, but 3 in r²SCAN+rVV10 and 3 in RPBE. On the surface they all began from rev-vdW-DF2's spin, so one that favours another may bind it too weakly, by up to several tenths of an eV.", "Co(iPr-amd)2* is bound differently on the clean face (Co to 1 Co and 1 Si; N to 1 Si (×2)), so the two faces' values are of unlike states.", "The two faces' tops are bound in unlike ways, so their difference includes a change of path.", "Where a top lies below the reactants or the products, the barrier is only the rise to the higher of those.", "In RPBE the reactant lies above the free molecule at this structure, so barriers and rates from that state mean little there."], "run_times": ["a search for a fragment's layers with the learned potential PET-MAD (279 atoms): 5,493 s on 16 vCPUs (AMD EPYC).", "anneals by molecular dynamics, and relaxations with a learned potential, and not DFT (171 atoms): 162 s on one shared H100.", "relaxations with a learned potential, and not DFT (171 atoms): 3 s on one shared H100.", "rev-vdW-DF2 relaxation of a slab in our DFT code, 3 runs (171 atoms): 290 to 616 s each on 16 vCPUs (AMD EPYC, Intel Xeon).", "a run of our DFT code that needed more memory (171 atoms): 895 s on 16 vCPUs (AMD EPYC).", "rev-vdW-DF2 single point on a slab in our DFT code, with a search for lower electronic states, 2 runs (171 to 226 atoms): 531 to 844 s each on 32 vCPUs (AMD EPYC).", "a search for a fragment's poses with the learned potential PET-MAD (199 atoms): 2,814 s on 16 vCPUs (AMD EPYC).", "a search for a step's saddles with the learned potential PET-MAD, 4 runs (199 to 226 atoms): 1,993 to 7,464 s each on 16 vCPUs (AMD EPYC, Intel Xeon).", "a search for a fragment's poses among spectators with the learned potential PET-MAD (226 atoms): 3,348 s on 16 vCPUs (Intel Xeon).", "rev-vdW-DF2 search for a saddle and its ends in our DFT code, with the learned potential PET-MAD choosing the steps, 3 runs (226 atoms): 1,441 to 13,205 s each on 32 vCPUs (AMD EPYC, Intel Xeon).", "r²SCAN+rVV10 single point on a slab in our DFT code, with a search for lower electronic states (171 atoms): 559 s on 16 vCPUs (AMD EPYC).", "optB88-vdW single point on a slab in our DFT code, with a search for lower electronic states (171 atoms): 130 s on 16 vCPUs (AMD EPYC).", "RPBE single point on a slab in our DFT code, with a search for lower electronic states (171 atoms): 100 s on 16 vCPUs (AMD EPYC).", "rev-vdW-DF2 single point on a slab in our DFT code, with a search for lower electronic states (171 atoms): 170 s on 16 vCPUs (Intel Xeon).", "r²SCAN+rVV10 single point on a slab in our DFT code, with a search for lower electronic states (226 atoms): 614 s on 32 vCPUs (AMD EPYC).", "optB88-vdW single point on a slab in our DFT code, with a search for lower electronic states (226 atoms): 489 s on 32 vCPUs (Intel Xeon).", "RPBE single point on a slab in our DFT code, with a search for lower electronic states (226 atoms): 588 s on 32 vCPUs (Intel Xeon).", "rev-vdW-DF2 force constants of an adsorbate by finite differences in our DFT code, 10 runs (226 atoms): 1,039 to 4,591 s each on 32 vCPUs (AMD EPYC, Intel Xeon)."]}